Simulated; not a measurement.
{"formula": "ErS2", "space_group": "P2_1/c", "property": "lattice thermal conductivity", "of": {"temperature_K": 300}, "method": {"name": "the phonons' Boltzmann equation with three-phonon, four-phonon and isotope scattering, and wave-like tunnelling between branches, on forces from r²SCAN", "program": "Our DFT code, phono3py 4.13 and FourPhonon 1.3, with our own scripts for the force constants", "known_error": "In our test of r²SCAN near 300 K on 44 crystals that are bonded in three dimensions, it lay typically 13% above single crystals' measured values and 50% above polycrystals', and one in ten was off by a factor of 2."}, "notes": ["The conductivity is a mean over directions, for the perfect lattice as it is at 0 K, whether or not that survives to this temperature.", "The force constants were fitted to the forces in 118 randomly displaced supercells, with Born charges found by perturbation theory in our DFT code with r²SCAN.", "The strongest bonds set the cubic forces' share, which says little of a loosely held atom.", "The carriers' medians are weighted by the heat that each mode carries, and that of the free path needn't be the product of the other two. These medians follow whichever modes still carry the heat, so more scattering can raise them.", "Branches are counted from the lowest at each wavevector.", "The phonons' mesh has 735 wavevectors, and a listed mode's share of the heat is that of all its equivalent wavevectors together. The modes nearest Γ also stand for the longer waves that the mesh misses, so their shares, and those of the lowest frequencies, depend on the mesh.", "Tunnelling between branches is in the conductivity, and is left out of the shares of the heat and of the medians.", "The 4f levels of Er, which scatter phonons and hold heat in a real crystal, are left out.", "An element's sites are numbered in the order in which the structure lists them.", "Wavevectors q are in the reciprocal axes of the conventional cell.", "Our tests of these vibrations against measurement had no crystal with a partly filled 4f shell in the core.", "The remaining notes are on the crystal's structure and ground state.", "A real form can lie above another if it is made at high pressure or temperature. DFT can also misrank two forms, as r²SCAN puts rutile above anatase, and hcp Co above bcc.", "Er is calculated as trivalent, with its 4f electrons held in the core, so their moment and levels are left out. Its PAW file is pslibrary's, regenerated with an added f projector that was set by agreement with VASP."], "caution": "The crystal's structure or ground state is in some doubt; see the notes after the results.", "structure": {"cell": {"a": 7.81, "b": 3.86, "c": 7.78, "beta": 90.14}, "sites": [["Er", "4e", 0.2251, 0.2115, 0.3707], ["S", "4e", 0.1308, 0.7379, 0.1257], ["S", "4e", 0.4964, 0.6629, 0.3883]], "relaxed_in": "r²SCAN", "starting_structure": "a calculated one from the Materials Project"}, "values": {"conductivity_W_per_m_K": 2.6, "conductivity_by_axis_W_per_m_K": {"a": 2.5, "b": 2.8, "c": 2.6}, "principal_conductivities_W_per_m_K": [2.5, 2.6, 2.8], "isotopically_pure_conductivity_W_per_m_K": 2.6, "conductivity_in_100_nm_grains_W_per_m_K": 1.9, "conductivity_by_axis_within_one_100_nm_grain_W_per_m_K": {"a": 1.7, "b": 2.1, "c": 1.9}, "frequency_below_which_heat_is_carried_in_100_nm_grains_cm-1": {"50%": 64, "90%": 169}, "percent_of_heat_by_the_lowest_three_branches_in_100_nm_grains": 54, "lattice_thermal_diffusivity_mm2_per_s": 1.4, "isochoric_heat_capacity_MJ_per_m3_K": 1.94, "heat_carriers": {"median_free_path_nm": 20, "median_speed_km_per_s": 2.4, "median_lifetime_ps": 8.5, "percent_of_heat_capacity_that_carries_half_the_heat": 0.95}, "frequency_below_which_heat_is_carried_cm-1": {"50%": 48, "90%": 133}, "percent_of_heat_by_frequency_cm-1": {"0 to 25": 13, "25 to 50": 39, "50 to 75": 16, "75 to 100": 11, "100 to 125": 8, "125 to 150": 4, "150 to 175": 1, "175 to 200": 1, "200 to 225": 1, "over 225": 5}, "percent_of_heat_by_branch": {"1": 21, "2": 20, "3": 24, "4": 3, "5": 3, "6": 1, "7 to 36": 28}, "modes_that_carry_the_most_heat": [{"branch": 3, "at": "q = (1/7, 0, 0)", "equivalent_wavevectors": 2, "frequency_cm-1": 32, "speed_km_per_s": 5.2, "lifetime_ps": 54, "percent_of_heat": 5.3}, {"branch": 3, "at": "q = (0, 1/15, 0)", "equivalent_wavevectors": 2, "frequency_cm-1": 27, "speed_km_per_s": 4.6, "lifetime_ps": 43, "percent_of_heat": 3.1}, {"branch": 3, "at": "q = (1/7, 1/15, 0)", "equivalent_wavevectors": 4, "frequency_cm-1": 41, "speed_km_per_s": 4.7, "lifetime_ps": 21, "percent_of_heat": 2.8}, {"branch": 3, "at": "q = (0, 0, 1/7)", "equivalent_wavevectors": 2, "frequency_cm-1": 29, "speed_km_per_s": 4.5, "lifetime_ps": 31, "percent_of_heat": 2.4}, {"branch": 2, "at": "q = (0, 1/15, 1/7)", "equivalent_wavevectors": 4, "frequency_cm-1": 22, "speed_km_per_s": 2.6, "lifetime_ps": 53, "percent_of_heat": 2.1}, {"branch": 3, "at": "q = (1/7, 0, 1/7)", "equivalent_wavevectors": 2, "frequency_cm-1": 41, "speed_km_per_s": 4.6, "lifetime_ps": 21, "percent_of_heat": 1.4}, {"branch": 1, "at": "q = (1/7, 1/15, 0)", "equivalent_wavevectors": 4, "frequency_cm-1": 22, "speed_km_per_s": 2.8, "lifetime_ps": 29, "percent_of_heat": 1.4}, {"branch": 1, "at": "q = (0, 0, 1/7)", "equivalent_wavevectors": 2, "frequency_cm-1": 15, "speed_km_per_s": 2.5, "lifetime_ps": 60, "percent_of_heat": 1.3}], "heat_capacity_weighted_anharmonic_linewidth_percent_of_frequency": 2.1, "cubic_forces_at_classical_thermal_displacements_percent_of_harmonic": 15, "four_phonon_percent_of_heat_carrying_phonons_scattering": 5, "tunnelling_percent_of_conductivity": 7}, "ground_state": {"method": "r²SCAN", "program": "our DFT code", "energy_above_hull_meV_per_atom": 29, "magnetic_order_without_4f_moments": "none"}, "notes_on_the_results": {"notes": ["The direction of the lowest principal value lies 41° from a.", "The conductivity would be 5% higher without four-phonon scattering, and unchanged in the relaxation-time approximation.", "Our own correction for the longest sound waves, which phono3py's mesh samples poorly, gives 13% of the conductivity.", "The grains' walls are taken to scatter every phonon. The conductivity in grains includes 0.17 W/(m K) of tunnelling, which was calculated again with the walls' scattering added to the modes' widths. The values by axis within one grain include tunnelling.", "Tunnelling isn't calculated again for the mean values without four-phonon scattering and with one isotope of each element, but is held at 0.17 W/(m K).", "By the fitted force constants, the lowest optical mode at Γ is 63 cm⁻¹, moving the atoms mostly along c, with 97% of its kinetic energy on Er; and the lowest mode of the waves that double the cell, at q = (1/2, 0, 0), is 43 cm⁻¹, moving the atoms mostly along c, with 87% of its kinetic energy on Er and 13% on S (13% on S1). A mode can be low because its atoms are heavy, so these shares needn't show which atom is held most loosely.", "A separate calculation of its harmonic spectrum, by frozen waves, found no imaginary mode at its own wavevectors.", "The remaining notes are on the crystal's structure and ground state.", "Another structure of this formula, one from OQMD in space group C2/m, lies 21 meV per atom below the crystal.", "At its size, the gap in r²SCAN is typically 20 to 40% too narrow, by our tests, and can be under half the real one."]}, "run_times": {"this_property": ["Drawing of randomly displaced supercells: 2 s on 4 vCPUs (AMD EPYC).", "Our DFT code, r²SCAN single point, 102 runs: from 8 s (60 atoms, 4 k-points) to 29 s (60 atoms, 18 k-points) on 16 vCPUs, summing to 23 min.", "Our DFT code, r²SCAN single point, 20 runs: from 15 s (36 atoms, 2×2×2 k-mesh) to 21 s (36 atoms, 10 k-points) on 4 vCPUs (AMD EPYC), summing to 5.8 min.", "Our DFT code, r²SCAN DFPT permittivity and Born charges with their ground state (12 atoms, 72 k-points, 96-point k-mesh for the field's response in a reduced basis, 960-point k-mesh for the sum of the electric susceptibility): 1.9 min on 16 vCPUs (AMD EPYC).", "phono3py and FourPhonon, phonon Boltzmann transport with three-phonon scattering and randomly sampled four-phonon processes, after a fit of force constants to given forces (12 atoms, 735 three-phonon q-points): 4.7 min on 16 vCPUs (AMD EPYC).", "Together these used 8.3 vCPU-hours."]}}